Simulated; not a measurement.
{"formula": "CaY2S4", "space_group": "Pnma", "property": "pair of antisites", "of": {"defect": "Ca and Y on each other's sites", "charge": 0}, "method": {"name": "r²SCAN supercell, relaxed in a fixed cell", "program": "dft", "known_error": "It wasn't checked against measurement; in our tests larger cells changed it by up to 0.52 eV, and may change it by more where the two atoms aren't neighbours or leave their sites."}, "notes": ["Two nearby atoms of unlike elements, from among Ca and Y, were exchanged in a supercell of 84 atoms that repeats every 11.7 Å, and all atoms were relaxed in the fixed cell.", "Only the neutral defect was calculated, though in a crystal with a gap a charged one may cost less.", "An element's sites are numbered in the order in which the structure lists them.", "The remaining notes are on the crystal's structure and ground state.", "The gap in r²SCAN is typically 20 to 30% too narrow, by our tests."], "caution": "The crystal's structure or ground state is in some doubt; see the notes after the results.", "values": {"energy_to_exchange_two_nearby_atoms_eV": 0.29}, "structure": {"cell": {"a": 12.997, "b": 3.898, "c": 13.133}, "sites": [["Ca", "4c", 0.1298, 0.25, 0.0819], ["Y", "4c", 0.3541, 0.25, 0.2967], ["Y", "4c", 0.3917, 0.25, 0.9168], ["S", "4c", 0.0288, 0.25, 0.8824], ["S", "4c", 0.2442, 0.25, 0.4744], ["S", "4c", 0.2821, 0.25, 0.737], ["S", "4c", 0.4672, 0.25, 0.1173]], "relaxed_in": "r²SCAN", "starting_structure": "a calculated one from the Materials Project"}, "ground_state": {"method": "r²SCAN", "program": "dft", "energy_above_hull_meV_per_atom": 0, "magnetic_order": "none"}, "notes_on_the_results": {"notes": ["The cheapest pair is Ca–Y2 (4.04 Å), whose exchange takes 0.29 eV.", "The mean distance to the atoms that were nearest to each site goes from 2.94 to 2.87 Å with Y on Ca's site (7 S, which end at 2.81 to 2.98 Å) and from 2.74 to 2.82 Å with Ca on Y2's site (6 S).", "The crystal's gap in r²SCAN is 1.93 eV, and the swap leaves no level deep in it, and no free electrons or holes.", "A learned potential (PET-OMat) gave DFT its first guesses, and found no other low minimum by pushing the atoms around this pair, leaving aside any in which it goes back. Also relaxed: Ca–Y1 (3.92 Å), 0.06 eV higher; Ca–Y1 (4.23 Å), 0.07 eV higher; Ca–Y1 (4.06 Å), 0.10 eV higher.", "The remaining notes are on the crystal's structure and ground state.", "Learned potentials relaxed some other structures of this formula and put them higher, and DFT didn't calculate them, so one may still be lower."]}, "run_times": {"this_property": ["The learned potential PET-OMat, relaxations of a supercell with an antisite pair (84 atoms, 4 defect positions): 28 s on 16 vCPUs (AMD EPYC).", "r²SCAN relaxation in a fixed cell, 5 runs (84 atoms, 4 k-points, 4 steps): 29 to 36 s each on 16 vCPUs (AMD EPYC), summing to 2.6 min.", "r²SCAN single point, 12 runs (84 atoms): from 31 s (8 k-points) to 48 s (4 k-points, spin-polarised) on 16 vCPUs (AMD EPYC), summing to 7.8 min.", "r²SCAN single point, 2 runs (28 atoms): 26 s (12 k-points) and 41 s (24 k-points) on 4 vCPUs (Intel Xeon).", "Together these used 3.0 vCPU-hours.", "Its runs, timed or not, include those on the perfect crystal."]}}